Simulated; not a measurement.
{"series": "Monolayers with Cl as an interstitial", "what_changes": "the host", "about": "These values are gathered from the members' own records, and the series may have further members that aren't given here. A pair of members is compared in the methods that have both. The methods disagree on it if two put it in opposite orders, each by more than any stated margin, and it's otherwise too close to tell if one is within that margin. Signs are counted likewise. A percentage is null where the mean size is within the margin. Agreement between methods doesn't show that they're right.", "quantities": [{"quantity": "the neutral defect's formation energy, with every element from its own phase, in eV", "methods_and_checks": ["Plane-wave DFT, of single defects or pairs in free-standing monolayers, in cells of 72 to 252 sites at Γ, with no spin–orbit coupling. Each charge's lowest shape and spin was searched for, and charged cells are corrected to a lone defect. HSE06, r²SCAN+rVV10 and rev-vdW-DF2 are relaxed on their own lattices. The screened hybrid, whose exact exchange follows the sheet's screening, is a single point on HSE06's structure. X_Y is X on a site of Y, v a vacancy, ad an adatom and i an interstitial. The levels missed their lab check, by about 15% of the gap against 12 that were measured on substrates, and ordered those no better than chance. HSE06's type of doping was right in 24 of 26 cases. No formation energy was checked against a measurement."], "members": [{"member": "Cl_i in ZrNCl", "note": "At the charge 0 the same atoms were 3.5 eV lower as another defect, in HSE06, which isn't counted.", "HSE06": 4.77, "r²SCAN+rVV10": 4.5, "rev-vdW-DF2": 4.22}, {"member": "Cl_i in BiOCl", "note": "At the charge 0 the same atoms were 3.5 eV lower as another defect, in HSE06, which isn't counted.", "HSE06": 4.6, "r²SCAN+rVV10": 4.84, "rev-vdW-DF2": 4.63}], "agreement": {"margin": 0.1, "all methods": {"on_each_member's_sign": {"agree": 2, "disagree": 0}, "on_each_pair's_order": {"agree": 0, "disagree": 1}}, "r²SCAN+rVV10 against HSE06": {"on_each_member's_sign": {"agree": 2, "disagree": 0}, "on_each_pair's_order": {"agree": 0, "disagree": 1}, "mean_difference": -0.015, "mean_absolute_difference_as_percent_of_the_mean_size": 5.4, "mean_absolute_difference_in_changes_between_members_as_percent_of_their_mean_size": 300.0}, "rev-vdW-DF2 against HSE06": {"on_each_member's_sign": {"agree": 2, "disagree": 0}, "on_each_pair's_order": {"agree": 0, "disagree": 1}, "mean_difference": -0.26, "mean_absolute_difference_as_percent_of_the_mean_size": 6.2, "mean_absolute_difference_in_changes_between_members_as_percent_of_their_mean_size": 341.2}}}, {"quantity": "the (+1/0) level, in eV above the middle of each method's own gap", "methods_and_checks": ["Plane-wave DFT, of single defects or pairs in free-standing monolayers, in cells of 72 to 252 sites at Γ, with no spin–orbit coupling. Each charge's lowest shape and spin was searched for, and charged cells are corrected to a lone defect. HSE06, r²SCAN+rVV10 and rev-vdW-DF2 are relaxed on their own lattices. The screened hybrid, whose exact exchange follows the sheet's screening, is a single point on HSE06's structure. X_Y is X on a site of Y, v a vacancy, ad an adatom and i an interstitial. The levels missed their lab check, by about 15% of the gap against 12 that were measured on substrates, and ordered those no better than chance. HSE06's type of doping was right in 24 of 26 cases. No formation energy was checked against a measurement."], "members": [{"member": "Cl_i in ZrNCl", "note": "HSE06's gap is 2.89 eV. At the charge +1 the same atoms were 0.7 eV lower as another defect, in HSE06, which isn't counted. At the charge 0 the same atoms were 3.5 eV lower as another defect, in HSE06, which isn't counted. This interstitial is highly metastable, and pushes one of the host's atoms off its site at only some charges. Each form is the lowest that stayed inside the sheet, so its levels and its stable and mid-gap charges may join different centres, and depend on which forms count."}, {"member": "Cl_i in BiOCl", "note": "HSE06's gap is 3.77 eV. At the charge +1 the same atoms were 0.2 eV lower as another defect, in HSE06, which isn't counted. At the charge 0 the same atoms were 3.5 eV lower as another defect, in HSE06, which isn't counted. This interstitial is highly metastable, and pushes one of the host's atoms off its site at only some charges. Each form is the lowest that stayed inside the sheet, so its levels and its stable and mid-gap charges may join different centres, and depend on which forms count.", "HSE06": 0.61, "screened hybrid": 0.6, "r²SCAN+rVV10": 0.58, "rev-vdW-DF2": 0.79}]}, {"quantity": "the (0/-1) level, in eV above the middle of each method's own gap", "methods_and_checks": ["Plane-wave DFT, of single defects or pairs in free-standing monolayers, in cells of 72 to 252 sites at Γ, with no spin–orbit coupling. Each charge's lowest shape and spin was searched for, and charged cells are corrected to a lone defect. HSE06, r²SCAN+rVV10 and rev-vdW-DF2 are relaxed on their own lattices. The screened hybrid, whose exact exchange follows the sheet's screening, is a single point on HSE06's structure. X_Y is X on a site of Y, v a vacancy, ad an adatom and i an interstitial. The levels missed their lab check, by about 15% of the gap against 12 that were measured on substrates, and ordered those no better than chance. HSE06's type of doping was right in 24 of 26 cases. No formation energy was checked against a measurement."], "members": [{"member": "Cl_i in ZrNCl", "note": "HSE06's gap is 2.89 eV. At the charge 0 the same atoms were 3.5 eV lower as another defect, in HSE06, which isn't counted. This interstitial is highly metastable, and pushes one of the host's atoms off its site at only some charges. Each form is the lowest that stayed inside the sheet, so its levels and its stable and mid-gap charges may join different centres, and depend on which forms count.", "HSE06": 1.19, "screened hybrid": 1.05, "r²SCAN+rVV10": 0.92, "rev-vdW-DF2": 0.96}, {"member": "Cl_i in BiOCl", "note": "HSE06's gap is 3.77 eV. At the charge 0 the same atoms were 3.5 eV lower as another defect, in HSE06, which isn't counted. At the charge -1 the same atoms were 6.0 eV lower as another defect, in HSE06, which isn't counted. This interstitial is highly metastable, and pushes one of the host's atoms off its site at only some charges. Each form is the lowest that stayed inside the sheet, so its levels and its stable and mid-gap charges may join different centres, and depend on which forms count.", "HSE06": 1.91, "screened hybrid": 1.95}], "agreement": {"margin": 0.1, "all methods": {"on_each_member's_sign": {"agree": 2, "disagree": 0}, "on_each_pair's_order": {"agree": 1, "disagree": 0}}, "screened hybrid against HSE06": {"on_each_member's_sign": {"agree": 2, "disagree": 0}, "on_each_pair's_order": {"agree": 1, "disagree": 0}, "mean_difference": -0.05, "mean_absolute_difference_as_percent_of_the_mean_size": 5.8, "mean_absolute_difference_in_changes_between_members_as_percent_of_their_mean_size": 25.0}}}]}